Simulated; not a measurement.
{"formula": "MgCdSe2", "space_group": "P3m1", "property": "relaxed structure and formation energy", "method": {"name": "r²SCAN+rVV10", "program": "dft", "known_error": "On compounds with a large volume per atom in our tests, it missed measured formation enthalpies by 0.06 eV per atom and volumes by 1.7% on average. Its competing phases and elements may have used any of our builds. Put on one zero, their energies agreed within 0.13 meV per atom in nine of ten, but about one magnetic run in fifty ended in another state."}, "notes": ["A learned potential took the relaxation's first steps, and DFT finished it. No distortion of lower symmetry was looked for, except any that an order of spins or orbitals brings, so the crystal may be unstable against one.", "The hull is built from a list of measured and predicted phases of these elements, in the same method. Most of those were relaxed by a learned potential and then loosely by DFT, which in a few left the potential's cell as it was.", "A label such as Se1 counts that element's sites, in the structure's order.", "The formation energy is relative to hcp Mg, hcp Cd and trigonal Se.", "The gap in r²SCAN+rVV10 is typically 20 to 30% too narrow, by our tests."], "values": {"formation_energy_eV_per_atom": -1.086, "energy_above_hull_meV_per_atom": 13, "cohesive_energy_eV_per_atom": 3.22, "band_gap_eV": 1.9, "gap_is_direct": true, "least_direct_gap_eV": 1.9, "density_g_per_cm3": 4.49, "volume_Å3_per_atom": 27.22, "magnetic_order": "none", "dimensions_of_bonding": 3, "is_polar": true, "nearest_neighbours_Å": {"Mg–Se": 2.57, "Cd–Se": 2.63}, "neighbours": {"Mg": "4 Se (1 at 2.57 and 3 at 2.58 Å) [MgSe₄ tetrahedron]", "Cd": "4 Se (3 at 2.63 and 1 at 2.64 Å) [CdSe₄ tetrahedron]", "Se1": "1 Mg at 2.57 Å and 3 Cd at 2.63 Å", "Se2": "3 Mg at 2.58 Å and 1 Cd at 2.64 Å"}, "lowest_mixture_of_other_formulas": [{"formula": "CdSe", "space_group": "P6_3mc", "share_of_atoms": 0.5, "formation_energy_eV_per_atom": -0.726, "structure_is_from": "the Materials Project"}, {"formula": "MgSe", "space_group": "Fm-3m", "share_of_atoms": 0.5, "formation_energy_eV_per_atom": -1.473, "structure_is_from": "the Materials Project"}], "energy_above_that_mixture_meV_per_atom": 13}, "structure": {"cell": {"a": 4.262, "c": 6.922}, "sites": [["Mg", "1a", 0, 0, 0], ["Cd", "1b", "1/3", "2/3", 0.4932], ["Se", "1a", 0, 0, 0.6285], ["Se", "1b", "1/3", "2/3", 0.1111]], "relaxed_in": "r²SCAN+rVV10", "before_relaxation": {"source": "a calculated one from the Open Quantum Materials Database", "space_group": "P3m1", "cell": {"a": 4.309, "c": 7.011}, "sites": [["Mg", "1a", 0, 0, 0], ["Cd", "1b", "1/3", "2/3", 0.4933], ["Se", "1a", 0, 0, 0.6299], ["Se", "1b", "1/3", "2/3", 0.1107]]}}, "notes_on_the_results": {"notes": ["Through its 4 Se, Mg shares corners with 6 Mg (Mg–Se–Mg 112°) and 6 Cd. Through its 4 Se, Cd shares corners with 6 Mg and 6 Cd (Cd–Se–Cd 108°).", "Another structure of this formula, one built by analogy in space group P-4m2, lies 1 meV per atom above the crystal, which counts as a tie, and has nearly the same volume.", "No moments survive from a start with parallel spins.", "The band gap is direct, at Γ."]}, "run_times": {"relaxation_and_ground_state": ["The learned potential PET-MAD, first guess at the structure, which DFT may not use (4 atoms): 16 s on 4 vCPUs (Intel Xeon).", "r²SCAN+rVV10 single point, 2 runs (4 atoms): 8 s (108 k-points, spin-polarised) and 9 s (450 k-points) on 4 vCPUs (AMD EPYC).", "r²SCAN+rVV10 relaxation (4 atoms, 108 k-points, 5 steps): 10 s on 4 vCPUs (AMD EPYC).", "r²SCAN+rVV10 single point with band energies, 2 runs (4 atoms, 108 k-points): 5 s (bands at 3 k-points) and 8 s (bands at 69 k-points) on 4 vCPUs (AMD EPYC).", "Together these used 3.7 vCPU-minutes."]}}